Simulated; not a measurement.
{"formula": "Ba3CeMn2O9", "space_group": "P-3m1", "property": "relaxed structure and formation energy", "method": {"name": "r²SCAN+U (U = 1 eV on Ce and 1.7 eV on Mn)", "program": "dft", "known_error": "On oxides and halides of Ce and uranium in our tests, it missed measured formation enthalpies by 0.04 eV per atom on average."}, "notes": ["A learned potential took the relaxation's first steps, and DFT finished it. No distortion of lower symmetry was looked for, except any that an order of spins or orbitals brings, so the crystal may be unstable against one.", "The hull is built from a list of measured and predicted phases of these elements, in the same method. Most of those were relaxed by a learned potential and then loosely by DFT, which in a few left the potential's cell as it was.", "The energies of the metals with a U, and of O₂, F₂ and Cl₂, each have a shift that is fitted to measured formation enthalpies.", "A label such as Ba1 counts that element's sites, in the structure's order.", "The formation energy is relative to bcc Ba, Ce's fitted energy, Mn's fitted energy and O₂'s fitted energy.", "In our tests on oxides, the gap in r²SCAN with a U missed measured ones by 0.5 eV on average, and was about as often too wide as too narrow.", "r²SCAN+U can choose the wrong magnetic order, or give one to a crystal that really has none."], "structure": {"cell": {"a": 5.733, "c": 7.106}, "sites": [["Ba", "1a", 0, 0, 0], ["Ba", "2d", "1/3", "2/3", 0.3122], ["Ce", "1b", 0, 0, 0.5], ["Mn", "2d", "1/3", "2/3", 0.8425], ["O", "3e", 0.5, 0, 0], ["O", "6i", 0.1791, 0.8209, 0.6855]], "relaxed_in": "r²SCAN+U (U = 1 eV on Ce and 1.7 eV on Mn)", "before_relaxation": {"source": "a calculated one from the Alexandria database", "space_group": "P-3m1", "cell": {"a": 5.816, "c": 7.207}, "sites": [["Ba", "1a", 0, 0, 0], ["Ba", "2d", "1/3", "2/3", 0.3114], ["Ce", "1b", 0, 0, 0.5], ["Mn", "2d", "1/3", "2/3", 0.841], ["O", "3e", 0.5, 0, 0], ["O", "6i", 0.1775, 0.8225, 0.6833]]}}, "values": {"formation_energy_eV_per_atom": -2.81, "energy_above_hull_meV_per_atom": 67, "band_gap_eV": 1.83, "gap_is_direct": true, "least_direct_gap_eV": 1.83, "density_g_per_cm3": 6.62, "volume_Å3_per_atom": 13.48, "magnetic_order": "antiferromagnetic", "kind_of_order_is_decided_in_this_method": true, "net_moment_μB_per_formula_unit": 0.0, "dimensions_of_bonding": 3, "is_polar": false, "nearest_neighbours_Å": {"Mn–O": 1.89, "Ce–O": 2.21, "Ba–O": 2.77}, "neighbours": {"Ba1": "12 O (6 at 2.86 and 6 at 2.87 Å) [BaO₁₂ cuboctahedron]", "Ba2": "12 O (3 at 2.77, 6 at 2.87 and 3 at 3.06 Å) [BaO₁₂ cuboctahedron]", "Ce": "6 O at 2.21 Å [CeO₆ octahedron]", "Mn": "6 O (3 at 1.89 and 3 at 2.00 Å) [MnO₆ octahedron]", "O1": "2 Mn at 2.00 Å (180° apart) and 4 Ba (2 at 2.77 and 2 at 2.87 Å)", "O2": "1 Mn at 1.89 Å, 1 Ce at 2.21 Å and 4 Ba (1 at 2.86, 2 at 2.87 and 1 at 3.06 Å)"}, "shortest_distances_of_other_pairs_Å": {"Ba–Mn": 3.34, "Ba–Ce": 3.55, "Ba–Ba": 3.98, "Mn–Mn": 4.0}, "lowest_mixture_of_other_formulas": [{"formula": "Ba4CeMn3O12", "space_group": "R-3m", "share_of_atoms": 0.889, "formation_energy_eV_per_atom": -2.8, "structure_is_from": "the Materials Project"}, {"formula": "BaCeO3", "space_group": "Pnma", "share_of_atoms": 0.111, "formation_energy_eV_per_atom": -3.486, "structure_is_from": "the Materials Project"}], "energy_above_that_mixture_meV_per_atom": 67}, "notes_on_the_results": {"notes": ["Through its 12 O, Ba1 shares faces with 6 Ba, 2 Ce and 6 Mn, and corners with 12 Ba. Through its 12 O, Ba2 shares faces with 6 Ba, 3 Ce and 5 Mn, and corners with 12 Ba. Through its 6 O, Ce shares faces with 8 Ba, and corners with 6 Mn. Through its 6 O, Mn shares faces with 8 Ba, and corners with 3 Ce and 3 Mn (Mn–O–Mn 180°).", "Another structure of this formula, one built by analogy with a form of Ba₃ErMn₂O₉, in space group P6_3/mmc, lies 66 meV per atom below the crystal. That structure has a formation energy of −2.876 eV per atom and 14.2 Å³ per atom, and is listed with 30 atoms in its primitive cell. On its own mesh of k-points, that structure's gap is 2.4 eV in r²SCAN+U (a full calculation may find another magnetic order, and a gap that differs by about 1 eV).", "Occupations of the f and d shells' natural orbitals, out of 1 for each spin, with U = 1 eV on Ce and 1.7 eV on Mn: Ce, 0.10 × 3, 0.06 × 2, 0.05, 0.00 in both spins; Mn, majority 0.99 × 3, 0.49 × 2 and minority 0.31 × 2, 0.14 × 3.", "The band gap is direct, at A."]}, "run_times": {"relaxation_and_ground_state": ["The learned potential PET-OMat, first guess at the structure, which DFT may not use (15 atoms): 5 s on 4 vCPUs (AMD EPYC).", "r²SCAN+U single point, 9 runs: from 11 s (15 atoms, 36 k-points, light settings) to 45 s (30 atoms, 18 k-points, spin-polarised, light settings) on 4 vCPUs (Intel Xeon), summing to 4.5 min.", "r²SCAN+U single point, 4 runs (spin-polarised): from 7 s (30 atoms, 24 k-points, light settings) to 23 s (15 atoms, 243 k-points) on 16 vCPUs, summing to 53 s.", "r²SCAN+U relaxation, 2 runs (15 atoms, spin-polarised, 7 steps): 26 s (4×4×4 k-mesh) and 47 s (100 k-points) on 16 vCPUs.", "r²SCAN+U single point with band energies, 2 runs (15 atoms, 243 k-points, spin-polarised): 15 s (bands at 40 k-points) and 26 s (bands at 3 k-points) on 16 vCPUs.", "Together these used 63 vCPU-minutes."]}}